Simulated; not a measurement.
{"formula": "CsCuZrS3", "space_group": "Cmcm", "property": "relaxed structure and ground state", "method": {"name": "BEEF-vdW", "program": "VASP 6.6.1", "in_general": "The crystal is relaxed with density functional theory in VASP, a plane-wave PAW code, using BEEF-vdW, a nonlocal van der Waals functional that was trained on molecules, solids and surfaces, with spin. DFT starts from a learned potential's guess (PET-MAD or PET-OMat) where that lies near the starting structure, and from the starting structure too where the guess goes far. A few collinear magnetic orders are tried wherever a moment survives, and the relaxation keeps the starting symmetry unless such an order lowers it. All this is at 0 K, for perfectly ordered crystals, without zero-point energy, spin–orbit coupling or a Hubbard U. VASP gives the energies, forces and stresses, and our own optimiser moves the atoms and the cell, with the stress corrected for the finite cutoff."}, "structure": {"cell": {"a": 3.824, "b": 15.702, "c": 9.915}, "sites": [["Cs", "4c", 0, 0.2578, 0.25], ["Cu", "4c", 0, 0.5341, 0.25], ["Zr", "4a", 0, 0, 0], ["S", "4c", 0, 0.9456, 0.25], ["S", "8f", 0, 0.3907, 0.5498]], "relaxed_in": "BEEF-vdW", "starting_structure": "a calculated one from the Alexandria database", "before_relaxation": {"space_group": "Cmcm", "cell": {"a": 3.808, "b": 15.649, "c": 9.885}, "sites": [["Cs", "4c", 0, 0.2571, 0.25], ["Cu", "4c", 0, 0.532, 0.25], ["Zr", "4a", 0, 0, 0], ["S", "4c", 0, 0.9441, 0.25], ["S", "8f", 0, 0.3905, 0.5526]]}}, "values": {"volume_Å3_per_atom": 24.8, "density_g_per_cm3": 4.28, "formation_energy_eV_per_atom": -1.307, "band_gap_eV": 0.77, "least_direct_gap_eV": 0.77, "magnetic_order": "none"}, "notes_on_the_results": {"notes": ["Relaxed CsCuZrS₃: space group Cmcm, 12 atoms in the primitive cell, 24.80 Å³ per atom, 4.28 g/cm³", "Neighbours: Cs has 8 S (2 at 3.51, 4 at 3.61 and 2 at 3.63 Å). Cu has 4 S (2 at 2.31 and 2 at 2.36 Å) and 4 Zr at 3.18 Å [CuS₄ tetrahedron, angles 107 to 119°]. Zr has 6 S at 2.62 Å and 4 Cu at 3.18 Å [ZrS₆ octahedron, angles 86 to 94°]. S1 has 2 Cu at 2.36 Å (108° apart), 2 Zr at 2.62 Å and 2 Cs at 3.51 Å. S2 has 1 Cu at 2.31 Å, 2 Zr at 2.62 Å and 3 Cs (2 at 3.61 and 1 at 3.63 Å). The shortest Cs–Cs distance is 3.82 Å, Cu–Cu 3.82 Å, Zr–Zr 3.82 Å and Cs–Cu 4.00 Å.", "Formation energy: −1.307 eV per atom, from bcc Cs (space group Im-3m), fcc Cu (space group Fm-3m), hcp Zr (space group P6_3/mmc) and orthorhombic S₈ (space group Fddd).", "Magnetism: no moments survive from a start with parallel spins.", "Band gap (BEEF-vdW): 0.77 eV, direct, at Γ."]}, "run_times": {"this_calculation": ["The learned potential PET-MAD, first guess at the structure, which DFT may not use (12 atoms): 10 s on 4 vCPUs (Intel Xeon).", "VASP, BEEF-vdW single point, 3 runs (12 atoms): from 1.9 min (81 k-points) to 2.5 min (20 k-points, spin-polarised, light settings) on 16 vCPUs, summing to 6.7 min.", "The learned potential PET-OMat, finite-difference Hessian to precondition DFT's relaxation (12 atoms): 10 s on 4 vCPUs (AMD EPYC).", "VASP, BEEF-vdW relaxation (12 atoms, 48 k-points, 4 steps): 5.3 min on 16 vCPUs (Intel Xeon).", "VASP, BEEF-vdW single point with band energies (12 atoms, 80 k-points, bands at 107 k-points): 4.8 min on 16 vCPUs (AMD EPYC).", "Together these used 4.5 vCPU-hours."]}}